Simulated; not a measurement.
{"formula": "Li5Fe2(CO3)2(PO4)2", "space_group": "P1", "property": "effective masses", "method": {"name": "r²SCAN+U without spin–orbit coupling or phonons, as the bare bands' conductivity masses, averaged over each edge's carriers at 300 K", "program": "The DFT code and BoltzTraP2 26.3.1"}, "notes": ["A carrier's mass is the harmonic mean over directions.", "The distance to the next band is the least at one k-point, among the states within 0.1 eV of the edge.", "The moments are held in their order, which a real crystal may have lost at 300 K. Another order, even of nearly the same energy, can halve or double a heavy mass.", "Values are capped at 50 mₑ. A heavier mass is only rough, and the interpolation's noise can make it far too light.", "These masses can depend strongly on the U, and with the same U two codes differed by a quarter in one of our tests. Real carriers in such a crystal may hop as small polarons, which are left out.", "The remaining notes are on the crystal's structure and ground state.", "In our tests on oxides, the gap in r²SCAN with a U missed measured ones by 0.5 eV on average, and was about as often too wide as too narrow.", "r²SCAN+U can choose the wrong magnetic order, or give one to a crystal that really has none."], "caution": "Some of these results are doubtful; see the notes after them.", "values": {"electron_mass_mₑ": "over 50", "electron_masses_by_direction_mₑ": {"along a": "over 50", "at 5° from c": "over 50", "at 2° from the normal to the ac plane": "over 50"}, "electron_density_of_states_mass_mₑ": 25, "effective_density_of_conduction_states_at_300_K_per_cm3": 3.2e+21, "distance_to_the_next_conduction_band_of_its_spin_eV": 0.02, "hole_mass_mₑ": 18, "hole_masses_by_direction_mₑ": {"along a": 5.9, "at 5° from c": "over 50", "normal to the ac plane": "over 50"}, "hole_density_of_states_mass_mₑ": 11, "effective_density_of_valence_states_at_300_K_per_cm3": 9.6e+20, "distance_to_the_next_valence_band_of_its_spin_eV": 1.18}, "structure": {"cell": {"a": 5.007, "b": 6.312, "c": 8.422, "alpha": 94.47, "beta": 94.69, "gamma": 94.29}, "sites": [["Li", "1a", 0, 0, 0], ["Li", "1a", 0.05, 0.6891, 0.6537], ["Li", "1a", 0.542, 0.8925, 0.4985], ["Li", "1a", 0.596, 0.4028, 0.5377], ["Li", "1a", 0.8945, 0.4636, 0.9907], ["Fe", "1a", 0.073, 0.188, 0.4057], ["Fe", "1a", 0.453, 0.7001, 0.093], ["C", "1a", 0.0123, 0.2034, 0.6987], ["C", "1a", 0.5746, 0.7105, 0.7969], ["P", "1a", 0.5425, 0.203, 0.1724], ["P", "1a", 0.9732, 0.6845, 0.336], ["O", "1a", -0.0046, 0.4995, 0.4477], ["O", "1a", 0.079, 0.6245, 0.1764], ["O", "1a", 0.1477, 0.8768, 0.4311], ["O", "1a", 0.243, 0.2368, 0.6436], ["O", "1a", 0.3272, 0.6995, 0.8227], ["O", "1a", 0.3709, 0.0109, 0.0889], ["O", "1a", 0.434, 0.2586, 0.3376], ["O", "1a", 0.5436, 0.3909, 0.0702], ["O", "1a", 0.6506, 0.6876, 0.6542], ["O", "1a", 0.6815, 0.7411, 0.32], ["O", "1a", 0.7562, 0.7401, 0.917], ["O", "1a", 0.8126, 0.1525, 0.5855], ["O", "1a", 0.8403, 0.1464, 0.2037], ["O", "1a", 0.9714, 0.2196, 0.8437]], "relaxed_in": "r²SCAN+U (U = 2.5 eV on Fe)", "starting_structure": "a calculated one from the Alexandria database"}, "ground_state": {"method": "r²SCAN+U", "program": "dft", "energy_above_hull_meV_per_atom": 39, "magnetic_order": "antiferromagnetic"}, "notes_on_the_results": {"notes": ["Electrons: 61 mₑ along a, 3100 at 5° from c and 11000 at 2° from the normal to the ac plane, with a harmonic mean of 180. Their density-of-states mass, with all bands and valleys, is 25.4 mₑ. At the edge's own wavevector, the next band of its spin lies 0.03 eV higher. Among the states within 0.1 eV of the edge, that vertical distance falls to about 0.02 eV.", "Holes: 5.94 mₑ along a, 6600 at 5° from c and over 100000 normal to the ac plane, with a harmonic mean of 17.8. Their density-of-states mass, with all bands and valleys, is 11.4 mₑ. At the edge's own wavevector, the next band of its spin lies 1.37 eV lower. Among the states within 0.1 eV of the edge, that vertical distance falls to about 1.18 eV.", "The gap of these bands, 0.68 eV, is well under HSE06's, 1.14, but HSE06 can overstate the gaps of such compounds, so either may be the nearer.", "The magnetic cell is twice as large as the crystal's primitive cell. That folds the bands, so the next band can be the same one, brought from another wavevector."], "on_the_method": {"known_error": "We have no test on magnets or on bands as narrow as its electrons' and holes', whose masses depend strongly on the functional and the U, and whose real carriers often hop as small polarons."}}, "run_times": {"this_property": ["r²SCAN+U single point with band energies, 5 runs (50 atoms, 84 k-points, spin-polarised): from 99 s (bands at 55 k-points) to 14 min (bands at 320 k-points) on 16 vCPUs, summing to 33 min.", "BoltzTraP2, band interpolation and Boltzmann transport (50 atoms, 8 bands, 55 irreducible k-points): 4 s on 4 vCPUs (AMD EPYC).", "Together these used 8.8 vCPU-hours."]}}